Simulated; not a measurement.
{"formula": "AgZnGaS3", "space_group": "Cm", "property": "Bader charges", "method": {"name": "r²SCAN, with Bader's analysis of the density", "program": "our DFT code", "known_error": "In our tests on over 100 crystals, our DFT code's and VASP's mean charges of an element differed by 0.01 e in the median, and by about 0.3 e at most, in perchlorates, where our DFT code's match a calculation with all the electrons."}, "notes": ["A Bader charge is not an oxidation state: in a salt it's usually smaller, and in an alloy it also counts how the atoms share the space.", "Our own script averages the atoms' charges, and gives any maximum of the density on a bond between two like atoms of a non-metal or metalloid to those atoms.", "The remaining notes are on the crystal's structure and ground state.", "r²SCAN puts Cu's and Ag's filled d levels too high, so such a compound's gap is typically 0.6 to 1.1 eV too narrow, and can close."], "structure": {"cell": {"a": 12.933, "b": 3.798, "c": 5.666, "beta": 115.86}, "sites": [["Ag", "2a", 0, 0, 0], ["Zn", "2a", 0.3326, 0, 0.3155], ["Ga", "2a", 0.6638, 0, 0.6643], ["S", "2a", 0.1777, 0, 0.4378], ["S", "2a", 0.4986, 0, 0.6981], ["S", "2a", 0.8182, 0, 0.0662]], "relaxed_in": "r²SCAN", "starting_structure": "a calculated one, made by putting other elements into a structure from the Materials Project or the Crystallography Open Database and relaxing it with the learned potential PET-OMat"}, "values": {"mean_charges_e": {"Ag": 0.43, "Zn": 0.97, "Ga": 1.33, "S": -0.91}, "mean_basin_volumes_Å3": {"Ag": 21.7, "Zn": 13.1, "Ga": 12.6, "S": 25.9}}, "ground_state": {"method": "r²SCAN", "program": "our DFT code", "energy_above_hull_meV_per_atom": 22, "magnetic_order": "none"}, "run_times": {"this_property": ["Our DFT code, r²SCAN single point with Bader charges (6 atoms, 320 k-points): 19 s on 4 vCPUs (AMD EPYC)."]}}